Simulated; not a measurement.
{"formula": "DyCu3Fe4O12", "space_group": "Im-3", "property": "electronic permittivity and Born charges", "method": {"name": "HSE06 perturbation theory, with the ions held, on the structure from r²SCAN+U (U = 2.5 eV on Fe), in its magnetic order", "program": "our DFT code", "known_error": "In our tests of HSE06 on 15 magnetic insulators, beside four in which it gave no value or didn't finish, the electronic permittivity was typically 6% from the measured one, and no crystal's mean error was much over 10%, except in two compounds of Eu, whose values were 20 and 51% too high, but no tested crystal had 4f in the core."}, "notes": ["The indices and the reflectance, at normal incidence, hold well below the gap and above the vibrations, and the polarisability is by Clausius and Mossotti's relation.", "Tensors have x along a and y in the plane of a and b, and a Born tensor is that of the atom at its site's listed position, with a row for each direction of the field.", "The structure's stability wasn't tested in HSE06.", "The remaining notes are on the crystal's structure and ground state.", "The measured crystal that matches it was made under high pressure, and may be only metastable at normal pressure.", "Dy is calculated as trivalent, with its 4f electrons held in the core, so their moment and levels are left out. Its PAW file is pslibrary's, regenerated with an added f projector that was set by agreement with VASP.", "r²SCAN binds monovalent Cu in oxides too weakly against divalent Cu and the metal, by about 0.1 eV for each Cu atom in our test against measurement. So it makes Cu₂O unstable against CuO and Cu, though the real one is stable.", "In our tests on oxides, the gap in r²SCAN with a U missed measured ones by 0.5 eV on average, and was about as often too wide as too narrow.", "r²SCAN+U can choose the wrong magnetic order, or give one to a crystal that really has none."], "caution": "Some of these results are doubtful; see the notes after them.", "values": {"electronic_permittivity": 7.83, "refractive_index": 2.8, "principal_refractive_indices": [2.799, 2.799, 2.799], "birefringence": 0.0, "reflectance_below_the_gap": 0.224, "electronic_polarisability_Å3_per_formula_unit": 33.1, "electronic_permittivity_tensor": [[7.83, 0, 0], [0, 7.83, 0], [0, 0, 7.83]], "born_charges_e": [{"site": "Dy", "mean": 4.37}, {"site": "Cu", "mean": 2.17, "tensor": [[3.59, 0, 0], [0, 1.24, 0], [0, 0, 1.67]]}, {"site": "Fe", "mean": 4.43, "tensor": [[4.43, -0.91, 0.32], [0.32, 4.43, -0.91], [-0.91, 0.32, 4.43]]}, {"site": "O", "mean": -2.38, "tensor": [[-3.04, 0, 0], [0, -1.75, 0.71], [0, 0.96, -2.37]]}]}, "structure": {"cell": {"a": 7.361}, "sites": [["Dy", "2a", 0, 0, 0], ["Cu", "6b", 0, 0.5, 0.5], ["Fe", "8c", 0.25, 0.25, 0.25], ["O", "24g", 0, 0.1646, 0.3082]], "relaxed_in": "r²SCAN+U (U = 2.5 eV on Fe)", "starting_structure": "a measured one from the Crystallography Open Database"}, "ground_state": {"method": "r²SCAN+U", "program": "our DFT code", "energy_above_hull_meV_per_atom": 24, "magnetic_order_without_4f_moments": "antiferromagnetic"}, "notes_on_the_results": {"notes": ["The field's first k-mesh was too coarse, so HSE06's response is from a finer one.", "Where the gap without exact exchange is narrow or closed, as it is here, HSE06's electronic permittivity can be far off."]}, "run_times": {"this_property": ["Our DFT code, HSE06 single point (40 atoms, 3×3×3 k-mesh, spin-polarised): 5.0 min on 16 vCPUs (AMD EPYC).", "Our DFT code, HSE06 DFPT permittivity and Born charges with their ground state, 2 runs (40 atoms, spin-polarised): 32 min (3×3×3 k-mesh) and 4.0 h (5×5×5 k-mesh, 6×6×6 k-mesh for the field's response in a reduced basis, 2×2×2 k-mesh for the exact exchange in that response) on 32 vCPUs.", "Our DFT code, PBEsol+U single point (40 atoms, 3×3×3 k-mesh, spin-polarised): 20 s on 4 vCPUs (AMD EPYC).", "Our DFT code, PBEsol+U single point (40 atoms, 5×5×5 k-mesh, spin-polarised): 16 s on 16 vCPUs (AMD EPYC).", "Our DFT code, PBEsol+U single point with band energies, 2 runs (40 atoms, 5×5×5 k-mesh, spin-polarised): 22 s (bands at 12 k-points) and 29 s (bands at 32 k-points) on 16 vCPUs (AMD EPYC).", "Together these used 146 vCPU-hours."]}}